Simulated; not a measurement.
{"material": "amorphous SiO₂/largely crystalline HfO₂ with an oxide layer of 75% Ge and 25% Po", "family": "dipole layers between amorphous silica and largely crystalline hafnia", "design": {"dopant": "Po", "codopant": "Ge", "share": 75}, "added_cations_1e14_per_cm2": {"Ge": 5.44, "Po": 1.81}, "method": "Learned potentials made this structure. NEP89 quenched the two films, and PET-MAD relaxed them, and then, with every mass set to 25 u, melted the middle of the stack at 5000 K, held it at 3200 K for 4.5 ps, cooled it to 1400 K in 9 ps and then to 100 K, and relaxed it. r²SCAN at 500 eV (PAW, Γ point, dipole correction) then relaxed it for up to 12 steps, towards 0.12 eV/Å. Atoms tagged 0 stayed where the potentials put them, and those tagged 2 moved as one body. The undoped stacks' and crystalline oxides' values were calculated beforehand in the DFT code, with the same PAW files. A threshold shift is the vacuum step of a blank, which is the same stack with a layer of HfO₂, less this stack's.", "check_against_measurements": "This method missed its check: for six elements, differences between mean shifts were 0.32 V off, where 0.25 was allowed and predicting no change gives 0.44. That supports a large change's direction, and not its size. The other quantities are unchecked. No measured shift was compared for Ge. No measured shift was compared for Po.", "limits": "There is no silicon channel, gate metal or fixed charge, and the layer was put at the interface by hand. The potentials have no explicit long-range electrostatics. PET-MAD's energies favour large dipoles more than r²SCAN's do, so it probably exaggerates differences between layers. The slab's free faces can set its gap. The melt's height is fixed by an assumed volume for each oxide, which the added thickness mostly repeats.", "note": "This is one small glass. Its step scatters from glass to glass by 0.6 to 1.2 V, depending on the layer, so only the mean of many is a prediction. A state's shares are as the DFT code divides it among the atoms, and another division would give other shares.", "zero_of_the_shifts": "The blank only adds HfO₂ to HfO₂, which should shift nothing, yet its vacuum step lies 0.26 ± 0.05 V from that of the stack with no layer, for an unknown cause. So the zero of these shifts is unsure by about that much, and those from the blank were mostly more negative than the measured ones.", "threshold_shift_of_all_cells_V": {"mean": -0.609, "standard_error": 0.074, "cells": 126, "mean_from_the_stack_with_no_layer": -0.348}, "r2SCAN": {"vacuum_step_hafnia_less_silica_eV": -1.075, "slab_gap_eV": 3.46, "highest_filled_state_shares": {"O": 0.96, "Si": 0.0, "Hf": 0.04, "Po": 0.0, "Ge": 0.0}, "lowest_empty_state_shares": {"O": 0.42, "Si": 0.0, "Hf": 0.07, "Po": 0.48, "Ge": 0.02}, "threshold_shift_V": 0.159, "largest_force_left_eV_per_angstrom": 0.112, "dopants": {"Ge": {"effective_coordination_number": 4.25, "oxygen_bond_angstrom": 1.773, "share_of_its_oxygens_on_Si": 0.36, "share_of_its_oxygens_on_Hf": 0.6}, "Po": {"effective_coordination_number": 3.41, "oxygen_bond_angstrom": 2.025, "share_of_its_oxygens_on_Si": 0.0, "share_of_its_oxygens_on_Hf": 0.67}}, "Si_O_Si_bridges": 43, "oxygens_on_one_Si": 10, "O_O_bonds": 0}, "structure_from_the_learned_potentials": {"cell_angstrom": [10.5, 10.5, 30.0], "elements": "O O O O O O O O O O Si O O Si O Si O Si Si Si O O Si O Si Si O O O O O O O O O Si Si Si Si O O O O Si Si Si Si O O O O O O Si O Si Si Si O Si Si O O O Si O O O O O O O O O Hf O O Hf O O O O Hf Hf O Hf Hf O O O O O O O Hf Hf Hf O O O Hf O O O O Hf O O O O O Hf Hf O O O O Hf O O O Hf Hf O O Hf Hf O O O Hf O Hf O O Hf Hf O Hf O Hf O O O O O O Po Ge O O Ge O O Po Ge O O O O O O O Ge Ge Ge O O", "tags": "111111010110011001101100110001111110100000001100101011010100010101000000212212122222111121121111122112211112221212222211212122112222211111212211111111111111111111111111", "positions_angstrom": [[4.28, 6.607, 13.04], [0.58, 9.2, 15.712], [9.945, 10.148, 11.204], [1.62, 0.404, 9.879], [10.09, 4.862, 11.172], [8.536, 2.751, 12.346], [4.453, 9.65, 7.06], [3.585, 4.029, 12.797], [8.537, 1.467, 6.611], [8.578, 6.987, 11.057], [3.342, 5.54, 12.204], [7.376, 3.233, 5.298], [0.946, 4.693, 7.3], [4.222, 2.653, 12.214], [5.69, 0.09, 10.876], [6.876, 3.673, 9.222], [5.668, 2.308, 6.823], [5.523, 0.111, 12.482], [1.845, 1.934, 10.402], [7.638, 4.477, 6.339], [7.563, 4.687, 10.268], [6.988, 2.101, 9.666], [7.037, 1.801, 6.084], [3.736, 7.984, 9.119], [0.231, 5.215, 12.628], [0.089, 10.324, 9.748], [4.227, 7.091, 6.712], [0.634, 2.072, 6.892], [2.06, 8.692, 7.194], [8.9, 8.805, 13.117], [5.803, 2.993, 12.035], [3.82, 5.76, 10.635], [6.852, 0.673, 13.211], [0.787, 2.141, 11.573], [9.676, 6.295, 13.296], [10.15, 5.696, 7.324], [8.528, 7.283, 12.666], [1.544, 3.213, 7.63], [5.978, 0.838, 9.471], [6.539, 0.26, 5.707], [0.088, 8.867, 9.026], [5.784, 6.479, 8.689], [7.687, 3.846, 7.837], [4.573, 2.698, 7.949], [5.528, 7.571, 12.612], [4.713, 6.903, 9.85], [0.469, 8.68, 7.444], [9.09, 5.178, 6.199], [5.603, 7.601, 11.0], [5.279, 3.87, 8.864], [5.247, 9.125, 13.056], [10.352, 9.984, 6.668], [3.319, 2.3, 10.935], [10.145, 9.803, 12.772], [9.738, 0.863, 8.798], [1.172, 5.764, 16.26], [5.798, 6.813, 7.082], [8.93, 5.581, 10.3], [4.536, 1.378, 8.905], [9.944, 0.983, 7.198], [3.575, 8.362, 7.53], [6.981, 7.083, 13.182], [6.461, 5.6, 6.253], [0.252, 3.848, 13.534], [6.073, 9.755, 6.923], [4.298, 1.152, 12.971], [9.519, 5.755, 8.817], [6.605, 8.215, 6.771], [3.15, 3.108, 7.289], [6.627, 10.364, 8.339], [1.504, 2.949, 9.217], [10.481, 7.232, 6.927], [4.584, 1.468, 22.884], [0.092, 3.386, 18.944], [1.082, 8.19, 24.274], [1.079, 9.443, 22.691], [3.051, 2.906, 17.799], [6.33, 5.605, 23.173], [6.391, 1.703, 17.572], [1.084, 6.718, 22.886], [6.33, 4.23, 24.644], [8.078, 9.445, 22.691], [9.831, 5.607, 23.174], [4.583, 2.938, 24.275], [8.359, 6.248, 19.43], [1.021, 4.273, 20.471], [0.702, 10.188, 17.411], [9.758, 4.895, 21.139], [8.081, 6.721, 22.884], [7.454, 10.32, 18.905], [7.639, 2.423, 19.986], [1.085, 4.192, 22.694], [0.075, 1.449, 16.809], [5.471, 9.416, 16.482], [2.768, 6.916, 19.339], [1.116, 9.528, 20.58], [3.12, 1.394, 19.216], [2.833, 1.79, 24.701], [2.831, 4.231, 24.652], [1.738, 5.788, 12.333], [7.984, 4.319, 20.298], [9.827, 1.792, 24.701], [2.833, 7.042, 24.702], [6.577, 8.098, 20.51], [0.956, 5.945, 19.361], [6.337, 6.62, 19.016], [4.589, 7.791, 18.999], [6.331, 9.482, 24.649], [8.082, 1.473, 22.875], [4.582, 6.72, 22.882], [2.961, 0.195, 21.027], [9.829, 0.356, 23.174], [4.378, 4.098, 20.643], [6.33, 7.039, 24.701], [9.831, 7.041, 24.7], [4.588, 9.444, 22.689], [4.579, 4.193, 22.693], [2.831, 0.356, 23.174], [2.829, 8.216, 20.826], [9.478, 9.138, 17.981], [1.08, 1.468, 22.891], [4.724, 9.22, 20.535], [4.583, 8.189, 24.273], [9.819, 0.136, 21.102], [2.832, 9.482, 24.643], [8.081, 2.94, 24.27], [6.824, 3.447, 16.766], [2.82, 5.482, 21.018], [8.082, 4.197, 22.688], [6.336, 1.788, 24.698], [8.081, 8.19, 24.275], [9.83, 4.233, 24.645], [6.334, 0.353, 23.173], [2.624, 2.96, 20.507], [4.772, 0.132, 19.092], [9.955, 7.187, 18.699], [8.253, 9.399, 20.64], [9.909, 8.204, 20.533], [1.081, 2.941, 24.278], [1.021, 8.947, 13.04], [2.832, 5.603, 23.178], [9.826, 9.483, 24.646], [1.232, 0.54, 19.22], [6.222, 5.225, 20.949], [2.772, 0.122, 17.262], [6.381, 0.182, 21.048], [7.203, 7.736, 17.559], [4.037, 0.026, 15.701], [1.553, 8.324, 14.61], [6.873, 3.006, 14.777], [4.995, 2.428, 19.843], [6.353, 1.287, 19.4], [0.965, 4.153, 16.206], [2.593, 5.867, 17.166], [7.56, 9.616, 16.982], [3.712, 4.448, 17.387], [3.21, 8.851, 14.907], [10.4, 6.473, 16.904], [8.78, 3.596, 16.784], [1.375, 8.415, 18.695], [6.797, 4.635, 18.462], [4.275, 5.273, 18.93], [1.538, 6.579, 14.875], [10.151, 2.344, 12.844], [10.379, 3.14, 17.211], [7.049, 2.442, 13.185], [5.018, 4.37, 16.308], [10.103, 0.735, 13.592]]}, "structure_after_r2SCAN": {"cell_angstrom": [10.5, 10.5, 30.0], "elements": "O O O O O O O O O O Si O O Si O Si O Si Si Si O O Si O Si Si O O O O O O O O O Si Si Si Si O O O O Si Si Si Si O O O O O O Si O Si Si Si O Si Si O O O Si O O O O O O O O O Hf O O Hf O O O O Hf Hf O Hf Hf O O O O O O O Hf Hf Hf O O O Hf O O O O Hf O O O O O Hf Hf O O O O Hf O O O Hf Hf O O Hf Hf O O O Hf O Hf O O Hf Hf O Hf O Hf O O O O O O Po Ge O O Ge O O Po Ge O O O O O O O Ge Ge Ge O O", "tags": "111111010110011001101100110001111110100000001100101011010100010101000000212212122222111121121111122112211112221212222211212122112222211111212211111111111111111111111111", "positions_angstrom": [[4.292, 6.673, 13.064], [0.596, 9.86, 15.743], [9.817, 10.183, 11.168], [1.571, 0.405, 9.952], [10.12, 4.912, 11.196], [8.415, 3.055, 12.578], [4.453, 9.65, 7.06], [3.544, 4.08, 12.823], [8.537, 1.467, 6.611], [8.593, 7.004, 11.062], [3.343, 5.608, 12.247], [7.376, 3.233, 5.298], [0.946, 4.693, 7.3], [4.173, 2.707, 12.218], [5.721, 0.156, 10.918], [6.876, 3.673, 9.222], [5.668, 2.308, 6.823], [5.54, 0.181, 12.53], [1.755, 1.953, 10.436], [7.638, 4.477, 6.339], [7.582, 4.685, 10.264], [6.991, 2.104, 9.66], [7.037, 1.801, 6.084], [3.736, 7.984, 9.119], [0.246, 5.278, 12.66], [0.052, 10.319, 9.756], [4.227, 7.091, 6.712], [0.634, 2.072, 6.892], [2.06, 8.692, 7.194], [8.869, 8.841, 13.115], [5.745, 3.068, 12.038], [3.816, 5.792, 10.67], [6.806, 0.833, 13.313], [0.608, 2.191, 11.524], [9.671, 6.33, 13.326], [10.15, 5.696, 7.324], [8.533, 7.31, 12.672], [1.544, 3.213, 7.63], [5.978, 0.838, 9.471], [6.539, 0.26, 5.707], [0.088, 8.867, 9.026], [5.784, 6.479, 8.689], [7.687, 3.846, 7.837], [4.573, 2.698, 7.949], [5.549, 7.622, 12.616], [4.718, 6.916, 9.86], [0.469, 8.68, 7.444], [9.09, 5.178, 6.199], [5.602, 7.634, 11.0], [5.279, 3.87, 8.864], [5.323, 9.175, 13.065], [10.352, 9.984, 6.668], [3.224, 2.312, 10.99], [10.018, 9.937, 12.75], [9.738, 0.863, 8.798], [0.99, 6.421, 16.32], [5.798, 6.813, 7.082], [8.941, 5.594, 10.309], [4.536, 1.378, 8.905], [9.944, 0.983, 7.198], [3.575, 8.362, 7.53], [6.987, 7.073, 13.167], [6.461, 5.6, 6.253], [0.31, 3.896, 13.54], [6.073, 9.755, 6.923], [4.279, 1.213, 12.997], [9.519, 5.755, 8.817], [6.605, 8.215, 6.771], [3.15, 3.108, 7.289], [6.627, 10.364, 8.339], [1.504, 2.949, 9.217], [10.481, 7.232, 6.927], [4.321, 2.218, 22.979], [-0.132, 4.147, 18.939], [0.818, 8.939, 24.369], [0.816, 10.193, 22.786], [2.923, 3.59, 17.824], [6.067, 6.354, 23.268], [6.144, 2.464, 17.714], [0.821, 7.467, 22.981], [6.067, 4.98, 24.739], [7.815, 10.195, 22.786], [9.568, 6.356, 23.268], [4.32, 3.687, 24.37], [8.122, 6.976, 19.488], [0.75, 5.015, 20.524], [0.524, 10.884, 17.433], [9.499, 5.608, 21.214], [7.818, 7.47, 22.978], [7.27, 11.069, 18.992], [7.405, 3.145, 20.121], [0.821, 4.941, 22.789], [-0.162, 2.137, 16.828], [5.266, 10.227, 16.518], [2.516, 7.65, 19.432], [0.848, 10.282, 20.654], [2.885, 2.12, 19.298], [2.57, 2.54, 24.796], [2.568, 4.98, 24.747], [1.747, 5.882, 12.429], [7.729, 5.045, 20.391], [9.563, 2.541, 24.796], [2.57, 7.791, 24.796], [6.333, 8.835, 20.592], [0.686, 6.705, 19.461], [6.096, 7.331, 19.102], [4.344, 8.506, 19.115], [6.068, 10.231, 24.744], [7.819, 2.223, 22.97], [4.318, 7.469, 22.977], [2.701, 0.947, 21.109], [9.566, 1.105, 23.269], [4.121, 4.833, 20.743], [6.067, 7.788, 24.795], [9.568, 7.791, 24.794], [4.324, 10.194, 22.784], [4.315, 4.942, 22.788], [2.568, 1.105, 23.268], [2.561, 8.964, 20.907], [9.277, 9.834, 17.874], [0.817, 2.218, 22.986], [4.463, 9.951, 20.631], [4.32, 8.939, 24.368], [9.57, 0.877, 21.194], [2.568, 10.232, 24.737], [7.818, 3.689, 24.365], [6.592, 4.129, 16.811], [2.563, 6.219, 21.095], [7.818, 4.947, 22.783], [6.073, 2.538, 24.793], [7.817, 8.939, 24.37], [9.567, 4.982, 24.74], [6.07, 1.102, 23.268], [2.366, 3.721, 20.524], [4.538, 0.848, 19.187], [9.707, 7.914, 18.712], [7.983, 10.142, 20.756], [9.627, 8.983, 20.513], [0.818, 3.69, 24.373], [0.977, 9.27, 13.053], [2.569, 6.352, 23.273], [9.563, 10.232, 24.741], [1.0, 1.247, 19.261], [5.969, 5.967, 21.02], [2.581, 0.832, 17.307], [6.13, 0.922, 21.14], [6.94, 8.471, 17.639], [3.823, 0.772, 15.746], [1.548, 8.92, 14.678], [6.533, 3.217, 14.885], [4.746, 3.138, 20.006], [6.116, 2.03, 19.52], [0.742, 4.823, 16.208], [2.361, 6.514, 17.289], [7.322, 10.348, 17.095], [3.552, 5.158, 17.47], [3.179, 9.556, 14.895], [10.226, 7.164, 16.94], [8.548, 4.287, 16.738], [1.128, 9.14, 18.763], [6.595, 5.32, 18.523], [4.072, 5.986, 19.014], [1.48, 7.191, 14.956], [10.035, 2.477, 12.842], [10.14, 3.834, 17.216], [6.907, 2.616, 13.328], [4.842, 5.144, 16.353], [9.88, 0.87, 13.547]]}, "run_times": ["melt and quench of 2 cells with the learned potential PET-MAD, 64 runs (168 atoms): 3,401 to 5,595 s each on 4 vCPUs (AMD EPYC, Intel Xeon).", "r²SCAN relaxation, 128 runs (168 atoms): 415 to 2,333 s each on 16 vCPUs (AMD EPYC, Intel Xeon).", "HSE06 single point, 4 runs (168 atoms): 967 to 1,011 s each on 16 vCPUs (AMD EPYC)."]}